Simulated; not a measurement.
{"formula": "SrCuSF", "space_group": "P4/nmm", "property": "Seebeck coefficient against doping and temperature", "of": {"carriers": "holes"}, "method": {"name": "Boltzmann equation at a constant relaxation time, on HSE06's bands with spin–orbit coupling, as our own script fitted them to its levels and r²SCAN's", "program": "The DFT code and BoltzTraP2 26.3.1", "known_error": "In our only tests with gaps over 1 eV in r²SCAN, on three oxides and TiCoSb, whose gaps reach 2.2 eV, it fell short of all 14 measured coefficients, typically by a third. Our checks add no k-points between the lines that a note describes, so a value can occasionally be off by several times what they show, above all where many bands cross near an edge, as in a supercell."}, "notes": ["Each mass is that of one parabolic band with as many holes and the same conductivity or Seebeck coefficient.", "While one sign of carrier conducts, the coefficient depends on how the relaxation time changes with energy, and not on its length. The second set of values has scattering in proportion to the density of states, which in doped crystals missed measurements by more, nearly always falling short, and sometimes had the wrong sign.", "The highest power factor is sought among the dopings of 10¹⁷ to 10²¹ per cm³ that give the coefficient the carriers' own sign, and leave the Fermi level within 0.5 eV of the gap.", "Doping only moves the Fermi level in the static crystal's bands, which is crude at 10²¹ per cm³. Phonon drag and polarons are left out, and whether the crystal can be so doped or so heated isn't calculated.", "The remaining notes are on the crystal's structure and ground state.", "r²SCAN puts Cu's and Ag's filled d levels too high, so such a compound's gap is typically 0.6 to 1.1 eV too narrow, and can close."], "caution": "Some of these results are doubtful; see the notes after them.", "structure": {"origin_choice": 2, "cell": {"a": 3.935, "c": 8.664}, "sites": [["Sr", "2c", 0.25, 0.25, 0.3308], ["Cu", "2a", 0.75, 0.25, 0], ["S", "2c", 0.25, 0.25, 0.8396], ["F", "2b", 0.75, 0.25, 0.5]], "relaxed_in": "r²SCAN", "starting_structure": "a calculated one from the Materials Project"}, "values": {"net_doping_per_cm3": [1e+18, 1e+19, 1e+20, 1e+21], "seebeck_coefficient_microvolt_per_K": {"300 K": [651, 453, 255, 70], "600 K": [709, 511, 313, 118], "900 K": [743, 544, 346, 149]}, "seebeck_coefficient_with_scattering_by_density_of_states_microvolt_per_K": {"300 K": [631, 434, 241, 62], "600 K": [696, 498, 300, 105], "900 K": [727, 529, 331, 132]}, "seebeck_coefficient_by_axis_microvolt_per_K": {"a": {"300 K": [651, 453, 255, 70], "600 K": [709, 511, 313, 118], "900 K": [743, 544, 346, 149]}, "c": {"300 K": [null, null, null, null], "600 K": [null, null, null, null], "900 K": [null, null, null, null]}}, "conductivity_over_relaxation_time_1e18_per_ohm_m_s": {"300 K": [0.023, 0.23, 2.3, 22], "600 K": [0.022, 0.22, 2.2, 20], "900 K": [0.02, 0.2, 2.0, 19]}, "conductivity_over_relaxation_time_by_axis_1e18_per_ohm_m_s": {"a": {"300 K": [0.034, 0.34, 3.4, 32], "600 K": [0.033, 0.33, 3.2, 30], "900 K": [0.03, 0.3, 3.0, 28]}, "c": {"300 K": [null, null, null, null], "600 K": [null, null, null, null], "900 K": [null, null, null, null]}}, "fermi_level_below_the_valence_band_top_eV": {"300 K": [-0.13, -0.07, -0.01, 0.11], "600 K": [-0.31, -0.19, -0.07, 0.09], "900 K": [-0.51, -0.33, -0.15, 0.07]}, "conductivity_mass_in_electron_masses": {"300 K": [1.2, 1.2, 1.2, 1.3], "600 K": [1.3, 1.3, 1.3, 1.4], "900 K": [1.4, 1.4, 1.4, 1.5]}, "seebeck_mass_in_electron_masses": {"300 K": [3.4, 3.4, 3.3, 2.4], "600 K": [2.7, 2.7, 2.6, 2.2], "900 K": [2.3, 2.3, 2.3, 2.0]}, "highest_power_factor_over_relaxation_time_1e10_W_per_m_K2_s": {"300 K": 18, "600 K": 32, "900 K": 43}, "doping_at_that_power_factor_per_cm3": {"300 K": 3e+20, "600 K": 5e+20, "900 K": 7e+20}, "seebeck_coefficient_at_that_power_factor_microvolt_per_K": {"300 K": 170, "600 K": 174, "900 K": 178}, "gap_of_these_bands_eV": 2.86}, "ground_state": {"method": "r²SCAN", "program": "dft", "energy_above_hull_meV_per_atom": 0, "magnetic_order": "none"}, "notes_on_the_results": {"notes": ["The bands are r²SCAN's, corrected by a fit to HSE06's own levels at 49 k-points. Near the edges the fit misses a point that is left out of it by about 2 meV, on average.", "The bands have a gap of 2.86 eV, against a gap of 2.02 eV in r²SCAN with spin–orbit coupling.", "Within 0.3 eV of their top, the valence bands have maxima at Γ (one valley, shared by 2 bands).", "The sums count the calculated bands' states within 1.2 eV of the band edges, with BoltzTraP2's limit on the Fermi function's argument (fd._FD_XMAX) set to 60. For the second set, our script finds the mean squared velocity at each energy in bins of 0.005 meV, on up to eight randomly shifted k-meshes.", "BoltzTraP2 interpolated the bands from 278 k-points that symmetry leaves distinct, and misses further points near the edges by about 1 meV. The crystal's lattice planes lie up to 8.7 Å apart, so each k-point near a band edge was put on a line of 12 across the zone, at right angles to those planes. As a check, the sums were repeated with lines of half as many, and with a Fourier series that is smoother from one line to the next, each time with other random shifts. That changes the given tables of Seebeck coefficients and conductivities by 1% or less, with a coefficient's size taken as at least 86 μV/K and at most 500. The values along an axis are null wherever it conducts under 2% as well as the best, since the fit's errors of a few meV can exceed the bands' own dispersion along it.", "The values without an axis are for grains of all orientations side by side. It can conduct under 5% as well along c as it does at best, so the coefficient there is of little use."]}, "run_times": {"this_property": ["r²SCAN+SOC single point with band energies, 5 runs (8 atoms, 64 k-points): from 11 s (bands at 49 k-points) to 41 s (bands at 116 k-points) on 16 vCPUs, summing to 91 s.", "r²SCAN+SOC single point with band energies (8 atoms, 64 k-points, bands at 10 k-points): 21 s on 4 vCPUs (AMD EPYC).", "Gaussian-process model of a hybrid's correction to the bands, 3 runs: 1 s each on 4 vCPUs (Intel Xeon), summing to 3 s.", "HSE06+SOC single point with band energies, 2 runs (8 atoms, 36 k-points, light settings): 49 s (bands at 22 k-points) and 76 s (bands at 17 k-points) on 16 vCPUs (AMD EPYC).", "BoltzTraP2, band interpolation and Boltzmann transport, 3 runs (8 atoms, 8 bands): from 9 s (217 irreducible k-points) to 16 s (278 irreducible k-points) on 4 vCPUs (AMD EPYC), summing to 37 s.", "BoltzTraP2, band interpolation and search for valleys (8 atoms, 8 bands, 168 irreducible k-points): 2 s on 4 vCPUs (AMD EPYC).", "Together these used 62 vCPU-minutes."]}}